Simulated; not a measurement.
{"film": "amorphous In–Ga oxide (In:Ga = 1:1)", "defect": "one added H", "method": "Plane-wave PAW DFT in VASP 6.6.1, with the potentials In_d, Ga_d_GW, Zn, O and H, at 450 eV, in a periodic amorphous cell of about 72 metal atoms, made self-consistent at the one k-point (¼, ¼, ¼). Each run begins with a rough one in PBEsol, which in a charged cell gives a BRMIX warning, as it starts from neutral atoms. Every run is a single point at a structure that r²SCAN relaxed in our DFT code, in a cell that a learned potential had quenched. A defect's structure is a minimum from a search about one site. It needn't be the lowest there, nor its charge the stable one. The cell has one defect for about 100 O, and a uniform background cancels any charge. Its O are matched to the perfect film's by the least movement, which also names any vacant site, and a distance from the defect is from the nearest of that site and its H. The O K edge is the absorption of X-rays by one O's 1s electron, in the dipole approximation, as the mean of three polarisations. The cell is made self-consistent, without spin, with a whole 1s electron or half of one taken from that O and from the cell, in the meta-GGA r²SCAN or LAK. With that density held, the empty levels are found at four special k-points. A line's energy is its level, plus the cost in total energy of the whole hole in the same functional, plus one constant for each method, which puts crystalline ZnO's highest peak at 537.6 eV, the median of seven published spectra, which span 1.1 eV. Lines are Gaussians, 1 eV wide at half height, and there are no vibrations or excitations of a second electron. Everything is for 528 to 548 eV. The edge is where the cross-section first reaches 0.25 Mb, the mean energy is weighted by it, and a peak is a maximum that stands out by 3% of the highest. An initial-state shift is the depth of r²SCAN's 1s level with no hole, less the mean in the perfect cell. For that, the levels of the half of the atoms that lie furthest from the defect are aligned with the perfect cell's. The O is the hydroxyl's, or at a vacancy the one within 4 Å whose level the vacancy changes most, up or down. It's compared with the O at the same site of the perfect film. A film's spectrum would be the mean over all its O. The initial-state shifts aren't corrected for the charged defect's periodic images or background. In, Ga and Zn count as bonded to O within 2.65, 2.35 and 2.5 Å, and to H within 2.45, 2.2 and 2.25, and H to O within 1.3.", "film's_making": "The film is modelled by 8 cubic, periodic and stoichiometric cells of 180 atoms, with no surface and no hydrogen of their own. A learned potential cooled each from a melt, at 10 K/ps from 1,900 to 700 K, at no pressure. r²SCAN relaxed the cells to zero pressure, though a cube keeps a shear stress of about 1 GPa, and aged them: it put a vacancy (neutral, and +2) or a proton at each O, or a hydride beside each metal atom, relaxed, undid that and relaxed again, and kept any form that was over 0.04 eV lower with no O–O or metal–metal bond. A wider search can still find lower ones. A sputtered or ALD film isn't made so, and its structure may differ.", "known_errors": "At three sites in r²SCAN with a whole hole, a 3×3×3 mesh in place of the four k-points changed the cross-section by 1% on average, and moved the edge and peaks by at most 0.1 eV, though a faint peak can come or go. No larger cell was tried, and no second code has repeated a spectrum.", "lab_check": "Six measured peaks of crystalline β-Ga₂O₃, In₂O₃ and Mg(OH)₂ were compared with our nearest ones. On the scale that we had fixed beforehand, from the highest peaks of ZnO and MgO, r²SCAN's with a whole hole were 1.0 eV off on average, or 30% of the peaks' spacing, which misses our bar of 15%. That matched different peaks of MgO, so after seeing the spectra we set the scale here on ZnO alone. On it the miss is 0.5 eV (15%) with a whole hole in either functional, which is no fresh test. Half a hole does as well on the oxides, but gives no separate first peak in the hydroxide. The heights weren't checked, and we found no measured spectrum of a film like these or of a defect.", "series": "O K edges: added H atoms in amorphous In–Ga oxide (In:Ga = 1:1)", "cell": {"name": "cell 5, site 125", "atoms_with_no_defect": "In36 Ga36 O108", "side_Å": 13.21, "film's_density_g/cm³": 6.02}, "charge": "+1", "hydrogen_is": "a hydroxyl", "atoms_within_4_Å_of_the_defect_or_described_below,_by_their_numbers_in_this_cell,_xyz_in_Å": "H 180: 0.00 0.00 0.00; O 169: 0.64 0.80 -0.18; O 91: -0.98 -1.06 -0.03; Ga 60: -0.38 2.37 0.14; Ga 59: -1.47 -1.49 1.66; In 31: -2.18 -0.09 -1.70; In 5: 2.64 0.61 0.62; O 149: -0.41 -1.10 -2.53; O 147: -2.06 1.84 -0.40; In 30: 0.04 -2.59 -1.07; In 9: 1.36 0.07 -2.58; O 152: -2.17 0.14 2.34; O 75: -0.10 -1.31 2.92; O 145: 3.06 0.05 -1.39; O 178: -0.42 2.73 1.98; O 125: 2.00 1.37 2.53; O 130: 0.00 1.53 -3.29; O 164: 2.11 -2.95 -0.99; O 120: 0.55 3.66 -0.73; O 104: -3.88 -0.17 -0.47; Ga 62: -1.08 0.15 3.81", "O": "atom 169", "is": "a hydroxyl's O", "neighbours_(and_how_many_O_each_metal_has)": "Ga at 1.89 Å (4 O), In at 2.16 Å (5 O), In at 2.61 Å (6 O); H at 1.040 Å", "from_the_defect_Å": 1.04, "in_the_perfect_film": "Ga at 1.83 Å (4 O), In at 2.08 Å (5 O), In at 2.22 Å (6 O)", "moved_from_there_Å": 0.24, "initial-state_shift_in_r²SCAN_eV": 1.09, "of_which_the_change_from_the_perfect_film_eV": 1.22, "absorption_in_the_perfect_film": {"cross-section_in_Mb_at_every_0.5_eV_from_528_eV": {"r²SCAN, whole hole": "0.00 0.00 0.00 0.00 0.00 0.02 0.06 0.16 0.41 0.79 1.03 0.94 0.76 0.72 0.67 0.59 0.65 0.70 0.67 0.60 0.59 0.64 0.71 0.72 0.63 0.57 0.55 0.48 0.44 0.49 0.55 0.51 0.41 0.35 0.32 0.32 0.33 0.31 0.31 0.31 0.28", "r²SCAN, half a hole": "0.00 0.00 0.00 0.00 0.02 0.05 0.10 0.21 0.40 0.70 0.91 0.85 0.81 0.84 0.75 0.73 0.80 0.81 0.75 0.70 0.71 0.79 0.85 0.83 0.80 0.80 0.71 0.60 0.59 0.64 0.64 0.58 0.50 0.44 0.41 0.41 0.39 0.38 0.39 0.35 0.33", "LAK, whole hole": "0.00 0.00 0.00 0.00 0.00 0.02 0.07 0.19 0.47 0.83 0.98 0.87 0.72 0.72 0.67 0.59 0.63 0.67 0.64 0.56 0.55 0.61 0.67 0.69 0.61 0.55 0.54 0.49 0.45 0.52 0.57 0.50 0.40 0.34 0.31 0.31 0.32 0.30 0.30 0.30 0.27"}, "peaks_in_eV_(and_Mb)": {"r²SCAN, whole hole": "533.1 (1.04), 536.5 (0.70), 539.3 (0.73), 543.0 (0.56)", "r²SCAN, half a hole": "533.1 (0.91), 534.4 (0.84), 536.3 (0.81), 539.1 (0.86), 542.8 (0.65)", "LAK, whole hole": "533.0 (0.98), 536.5 (0.67), 539.3 (0.70), 542.9 (0.57)"}, "edge_eV": {"r²SCAN, whole hole": 531.73, "r²SCAN, half a hole": 531.63, "LAK, whole hole": 531.64}, "mean_energy_eV": {"r²SCAN, whole hole": 538.51, "r²SCAN, half a hole": 538.81, "LAK, whole hole": 538.48}}, "absorption_with_the_defect": {"cross-section_in_Mb_at_every_0.5_eV_from_528_eV": {"r²SCAN, whole hole": "0.00 0.00 0.00 0.00 0.00 0.00 0.00 0.00 0.01 0.03 0.11 0.31 0.65 0.86 0.81 0.67 0.63 0.60 0.58 0.70 0.83 0.89 0.96 1.05 1.19 1.31 1.20 0.93 0.76 0.69 0.62 0.51 0.42 0.35 0.32 0.32 0.33 0.31 0.29 0.29 0.28", "r²SCAN, half a hole": "0.00 0.00 0.00 0.00 0.00 0.00 0.00 0.01 0.03 0.07 0.15 0.32 0.59 0.78 0.69 0.61 0.64 0.60 0.64 0.72 0.76 0.77 0.76 0.81 0.93 1.04 1.09 1.16 1.26 1.32 1.21 0.97 0.72 0.53 0.47 0.47 0.43 0.40 0.39 0.37 0.36", "LAK, whole hole": "0.00 0.00 0.00 0.00 0.00 0.00 0.00 0.00 0.01 0.03 0.11 0.31 0.64 0.84 0.79 0.66 0.63 0.63 0.60 0.68 0.81 0.86 0.90 1.01 1.15 1.26 1.17 0.92 0.73 0.67 0.63 0.53 0.44 0.38 0.33 0.32 0.33 0.31 0.29 0.28 0.27"}, "peaks_in_eV_(and_Mb)": {"r²SCAN, whole hole": "534.6 (0.87), 540.5 (1.31)", "r²SCAN, half a hole": "534.5 (0.78), 542.5 (1.32)", "LAK, whole hole": "534.6 (0.85), 540.5 (1.26)"}, "edge_eV": {"r²SCAN, whole hole": 533.38, "r²SCAN, half a hole": 533.33, "LAK, whole hole": 533.4}, "mean_energy_eV": {"r²SCAN, whole hole": 539.73, "r²SCAN, half a hole": 540.39, "LAK, whole hole": 539.75}}, "change_from_the_perfect_film_eV": {"edge": {"r²SCAN, whole hole": 1.65, "r²SCAN, half a hole": 1.7, "LAK, whole hole": 1.76}, "mean energy": {"r²SCAN, whole hole": 1.22, "r²SCAN, half a hole": 1.58, "LAK, whole hole": 1.27}}, "run_times": ["r²SCAN ground state, with core levels and field gradients, in VASP, 2 runs (180 to 181 atoms): 642 to 792 s each on 16 vCPUs (AMD EPYC, Intel Xeon).", "r²SCAN single point with a core hole, and its absorption at that density, in VASP, 2 runs (180 to 181 atoms): 1,914 to 3,426 s each on 16 vCPUs (AMD EPYC, Intel Xeon).", "r²SCAN single point with half a core hole, and its absorption at that density, in VASP, 2 runs (180 to 181 atoms): 2,248 to 2,714 s each on 16 vCPUs (AMD EPYC, Intel Xeon).", "LAK single point with a core hole, and its absorption at that density, in VASP, 2 runs (180 to 181 atoms): 3,081 to 3,163 s each on 16 vCPUs (AMD EPYC).", "LAK ground state, with core levels and field gradients, in VASP, 2 runs (180 to 181 atoms): 625 to 1,099 s each on 16 vCPUs (AMD EPYC)."]}